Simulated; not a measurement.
{"formula": "ZrSe3", "space_group": "P2_1/m", "property": "an insulator's quasiparticle gap, as photoemission measures it", "method": {"name": "G₀W₀, starting from the crystal as relaxed in r²SCAN+rVV10", "program": "dft", "settings": {"start": "r²SCAN"}, "as_run": ["G₀W₀ from r²SCAN, by the DFT code, on the structure that r²SCAN+rVV10 relaxed in the DFT code, with the screening's full dependence on frequency and without spin–orbit coupling or phonons."], "by_quantity": ["band gap, least direct gap: G₀W₀ from r²SCAN"], "in_general": "One step of many-body perturbation theory corrects a starting functional's band edges for screened exchange and correlation. Excitons, phonons and spin–orbit coupling, which usually lower absorption edges, are left out. Started from r²SCAN it averaged 0.1 eV above 24 simple solids' measured gaps, and started from HSE06 0.3, scattering by 0.2. From r²SCAN, shallow filled d levels left gaps too narrow, by 1.4 eV in CuCl and 0.5 in ZnO, probably partly because our basis is incomplete. The DFT code calculates the quasiparticle levels. Our own scripts extrapolate them in plane waves and k-points, interpolate the corrections onto the crystal's denser bands, and for heavy atoms may estimate spin–orbit coupling from its effect in r²SCAN."}, "notes": ["G₀W₀ from r²SCAN, by the DFT code, on the structure that r²SCAN+rVV10 relaxed in the DFT code, with the screening's full dependence on frequency and without spin–orbit coupling or phonons."], "values": {"band_gap_by_G₀W₀_from_r²SCAN_in_eV": 1.3, "least_direct_gap_by_G₀W₀_from_r²SCAN_in_eV": 1.56, "excess_of_the_least_direct_gap_over_the_band_gap_by_G₀W₀_from_r²SCAN_in_eV": 0.27}, "structure": {"cell": {"a": 5.438, "b": 3.762, "c": 9.494, "beta": 97.56}, "sites": [["Zr", "2e", 0.2144, 0.25, 0.3435], ["Se", "2e", 0.0446, 0.25, 0.8267], ["Se", "2e", 0.6141, 0.25, 0.8326], ["Se", "2e", 0.737, 0.25, 0.4456]], "relaxed_in": "r²SCAN+rVV10", "starting_structure": "a measured one from the Crystallography Open Database"}, "notes_on_the_results": {"notes": ["Band gap by G₀W₀: 1.30 eV, indirect, from Γ to the zone-boundary point k = (0.5, 0, 0). The least direct gap is 1.56 eV, at the zone-boundary point k = (0, 0, 0.5). Here k is in the reciprocal axes of the conventional cell.", "In r²SCAN without rVV10, G₀W₀'s two edge states lie 0.63 eV apart. With bare exact exchange in place of r²SCAN's exchange and correlation they would lie 5.7 eV apart, so screening takes back 4.4 eV. The quasiparticles' weights Z are 0.77 at the top and 0.77 at the bottom.", "Convergence: 72 k-points, with the screening and the empty bands cut off at 100 eV, give an unconverged 1.21 eV. Extrapolating the mesh, from 40 and 72 points, changes that by −0.01 eV. Extrapolating the basis, by runs with harder PAW files and cutoffs of up to 260 eV on a coarser mesh, and by a remainder that is fitted to higher cutoffs in small cells, changes it by +0.10 eV. The numerical error is about ±0.06 eV, mostly from the basis.", "Spin–orbit coupling narrows r²SCAN's gap by 0.07 eV, and with its effect on each edge G₀W₀ would give about 1.22 eV."], "on_the_method": {"caveats": ["The numerical error is about ±0.06 eV, mostly from the basis."], "uncertainty_of_the_calculation": {"band gap": "0.06 eV"}}}, "run_times": {"this_calculation": ["G₀W₀@r²SCAN quasiparticle energies with their ground state, 3 runs (8 atoms): from 17 s (40 k-points, 497 bands, 100 eV screening cutoff) to 68 s (72 k-points, 497 bands, 100 eV screening cutoff) on 16 vCPUs, summing to 1.8 min.", "G₀W₀@r²SCAN quasiparticle energies with their ground state, 3 runs (8 atoms, 4 k-points): from 48 s (497 bands, 100 eV screening cutoff) to 2.3 min (987 bands, 165 eV screening cutoff) on 4 vCPUs (Intel Xeon), summing to 4.2 min.", "r²SCAN+rVV10 single point with band energies, 2 runs (8 atoms, 120 k-points): 21 s (bands at 35 k-points) and 37 s (bands at 1 k-point) on 4 vCPUs (Intel Xeon).", "r²SCAN single point, 2 runs (8 atoms): 15 s (48 k-points) and 20 s (210 k-points) on 4 vCPUs (Intel Xeon).", "r²SCAN single point with band energies (8 atoms, 120 k-points, bands at 191 k-points): 21 s on 16 vCPUs (Intel Xeon).", "r²SCAN single point with band energies, 4 runs (8 atoms, 120 k-points): from 11 s (bands at 11 k-points) to 22 s (bands at 1 k-point) on 4 vCPUs (Intel Xeon), summing to 64 s.", "r²SCAN+SOC single point with band energies (8 atoms, 80 k-points, with a search for the band edges over many further k-points): 18 s on 16 vCPUs (AMD EPYC).", "Together these used 67 vCPU-minutes."]}}